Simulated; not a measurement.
{"title": "The residual resistivity of Cu (fcc) with Ni on sites of Cu, 5.8 for each 100 of all its sites", "composition, at.%": {"Cu": 94.2, "Ni": 5.8}, "the perfect crystal": "Cu (fcc), Fm-3m (225)", "series": ["The residual resistivity of Cu (fcc) with Ni on sites of Cu", "The residual resistivity of Cu (fcc) with defects, about 6 for each 100 of all the crystal's sites", "The residual resistivity of metals with Ni on sites of the host, about 6 for each 100 of all the crystal's sites"], "method": "The Kubo–Greenwood formula, summed by our own script on the levels and velocities of plane-wave PAW DFT in VASP 6.6.1, in r²SCAN, PBEsol and LDA, all on structures that PBEsol relaxed at 400 eV on 2×2×2 k-points. Each method has one self-consistent run on each cell, on 8 other inequivalent k-points, at 400 eV, with a Gaussian smearing of 0.1 eV and the PBE PAW datasets Ni and Cu. These cells have no spin, since PBEsol, begun with parallel moments, had kept none over 0.15 μB by the end of its relaxation, though its iterations can lose weak ones. A periodic cell conducts perfectly by itself, so each one's conductivity, as a mean over directions, was summed with an added scattering rate η of 0.1 to 0.5 eV (a Lorentzian's half width), and fitted to 1/(ρ + aη) + cη. The result is the cells' mean ρ, and the extrapolation is our own. The atoms are at rest, so it leaves out phonons, as well as grain boundaries, surfaces, spin–orbit coupling and localisation beyond the cell.", "structures found by": "Three supercells of different shapes each had 208 Cu sites. In each, 12 random Cu atoms were replaced by Ni. Each cell was shaken and relaxed on the learned potential PET-MAD, and PBEsol then relaxed its atoms and its cell. The disorder is frozen in, and wasn't annealed. We didn't calculate whether the crystal would hold so much, or would hold it in this form, so a real film may instead have other defects, clusters or a second phase.", "our tests": "We compared about 680 of our results with about 3 defects for each 100 sites, in PBEsol, with the dilute limit by another method and program, which they needn't match exactly. In hosts with ample carriers, about 530 defects with no spin gave a median of 0.99 times that limit, with four fifths between 0.78 and 1.22 times, and all between 0.3 and 2.5. Another 70 weak scatterers, whose limit is under 5 µΩ·cm, gave 0.8 to 2.3 times, and 34 that were run with spin 0.2 to 1.9. In semimetals and other hosts with few carriers, 46 gave 0.1 to 3.3 times. That leaves out the cases that we call unresolved and ten whose guests lay in another place, and no larger amount was compared. The functionals share these errors, so their spread is no bound on them.", "lab check": "This method narrowly passed its lab check on crystals. r²SCAN (or PBEsol, for three with moments) was off by a factor of 1.32 on average, where our limit for passing is 1.35, against the measured residual resistivities of 21 crystals with 2 to 26% of vacancies or solutes. It gave 0.6 to 1.3 times the measured value, but 3.5 times for one nitride whose perfect crystal is unstable. It put in the right order all ten pairs that differ only in amount, and whose measured values differ by over 20%. None had interstitials or exchanged atoms, and none was of NiAl, TiN, Ru, Mo, Rh or Ir.", "results": {"r²SCAN": {"the residual resistivity, in µΩ·cm": 4.2, "the same from each cell alone, µΩ·cm": [4.7, 4.4, 3.6], "the same from η of 0.2 to 0.6 eV, µΩ·cm": 4.8, "the same for the perfect crystal, which should give zero, µΩ·cm": 0.0, "states at the Fermi level, per eV and atom": 0.31, "the perfect crystal's states there": 0.29}, "PBEsol": {"the residual resistivity, in µΩ·cm": 4.2, "the same from each cell alone, µΩ·cm": [4.7, 4.4, 3.6], "the same from η of 0.2 to 0.6 eV, µΩ·cm": 4.8, "the same for the perfect crystal, which should give zero, µΩ·cm": 0.0, "states at the Fermi level, per eV and atom": 0.32, "the perfect crystal's states there": 0.31}, "LDA": {"the residual resistivity, in µΩ·cm": 4.1, "the same from each cell alone, µΩ·cm": [4.6, 4.3, 3.5], "the same from η of 0.2 to 0.6 eV, µΩ·cm": 4.7, "the same for the perfect crystal, which should give zero, µΩ·cm": 0.0, "states at the Fermi level, per eV and atom": 0.32, "the perfect crystal's states there": 0.31}}, "the methods' range, as % of their mean": 2, "the resistivity over the number of defects for each 100 of all the sites, µΩ·cm": {"r²SCAN": 0.73, "PBEsol": 0.73, "LDA": 0.71}, "each element's rough share of the states at the Fermi level within the atoms' spheres, in r²SCAN, %": {"Cu": 81, "Ni": 19}, "the relaxed cells, in PBEsol": {"density, g/cm³": 9.36, "the perfect crystal's density, g/cm³": 9.37, "swelling over the perfect crystal with as many sites, % by volume (unsure by 0.5 points or more)": -0.3, "the largest principal strain of any cell against the perfect crystal, at equal volumes, % (unsure by up to 2 points)": 0.2, "rms move of the atoms from their sites, Å": 0.01, "shortest and typical distance from an atom of the first element to the nearest of the second, Å": {"Ni–Ni": [2.46, 3.21], "Ni–Cu": [2.48, 2.49], "Cu–Cu": [2.48, 2.5]}}, "the first cell": {"vectors, Å": [[3.55, -8.892, 8.892], [3.546, -7.112, -10.667], [12.426, 5.338, 0.003]], "atoms, Å": [["Ni", 15.97, -10.66, -1.77], ["Ni", 8.87, -7.12, -5.33], ["Ni", 10.66, -10.68, 0.03], ["Ni", 14.19, -7.12, 0.0], ["Ni", 12.4, -10.68, 1.77], ["Ni", 7.11, -3.53, -7.12], ["Ni", 5.33, -8.89, -3.55], ["Ni", 14.2, 0.01, -3.56], ["Ni", 14.2, 0.01, 0.01], ["Ni", 7.1, -1.78, -1.78], ["Ni", 7.11, -3.56, 3.57], ["Ni", 8.86, -3.55, 5.33], ["Cu", 15.97, -3.55, -8.88], ["Cu", 15.97, -5.33, -7.1], ["Cu", 15.97, -7.12, -5.32], ["Cu", 14.19, -10.66, -3.54], ["Cu", 15.97, -8.9, -3.54], ["Cu", 17.74, -7.11, -3.55], ["Cu", 14.2, -12.43, -1.77], ["Cu", 17.74, -8.9, -1.77], ["Cu", 10.64, -5.33, -8.88], ["Cu", 12.42, -3.54, -8.89], ["Cu", 14.19, -1.77, -8.89], ["Cu", 8.88, -8.9, -7.1], ["Cu", 10.64, -7.11, -7.1], ["Cu", 12.42, -5.33, -7.11], ["Cu", 14.2, -3.55, -7.1], ["Cu", 8.88, -10.67, -5.33], ["Cu", 10.65, -8.9, -5.34], ["Cu", 12.42, -7.11, -5.33], ["Cu", 14.2, -5.33, -5.33], ["Cu", 15.98, -3.55, -5.32], ["Cu", 8.88, -12.44, -3.55], ["Cu", 10.66, -10.67, -3.56], ["Cu", 12.42, -8.9, -3.56], ["Cu", 14.2, -7.11, -3.55], ["Cu", 15.98, -5.32, -3.55], ["Cu", 8.88, -14.22, -1.77], ["Cu", 10.65, -12.44, -1.76], ["Cu", 12.41, -10.67, -1.76], ["Cu", 14.2, -8.89, -1.76], ["Cu", 15.96, -7.11, -1.77], ["Cu", 14.19, -10.67, 0.01], ["Cu", 15.96, -8.89, 0.0], ["Cu", 17.74, -7.11, 0.0], ["Cu", 5.33, -7.11, -8.88], ["Cu", 7.1, -5.33, -8.87], ["Cu", 8.86, -3.54, -8.87], ["Cu", 5.32, -8.89, -7.11], ["Cu", 7.11, -7.12, -7.1], ["Cu", 8.87, -5.33, -7.1], ["Cu", 10.64, -3.54, -7.11], ["Cu", 12.42, -1.77, -7.11], ["Cu", 14.2, 0.01, -7.11], ["Cu", 5.32, -10.66, -5.32], ["Cu", 7.1, -8.89, -5.32], ["Cu", 10.63, -5.34, -5.33], ["Cu", 12.42, -3.55, -5.33], ["Cu", 14.2, -1.76, -5.32], ["Cu", 7.1, -10.66, -3.55], ["Cu", 8.88, -8.89, -3.56], ["Cu", 10.64, -7.12, -3.56], ["Cu", 12.42, -5.34, -3.55], ["Cu", 14.2, -3.55, -3.55], ["Cu", 7.1, -12.45, -1.77], ["Cu", 8.89, -10.67, -1.76], ["Cu", 10.65, -8.9, -1.76], ["Cu", 12.43, -7.12, -1.77], ["Cu", 14.2, -5.34, -1.77], ["Cu", 15.98, -3.55, -1.79], ["Cu", 7.1, -14.22, 0.01], ["Cu", 8.89, -12.44, 0.02], ["Cu", 12.42, -8.9, 0.01], ["Cu", 15.96, -5.34, 0.0], ["Cu", 14.19, -8.89, 1.78], ["Cu", 15.96, -7.12, 1.77], ["Cu", 3.55, -7.11, -7.11], ["Cu", 5.34, -5.32, -7.11], ["Cu", 5.33, -7.12, -5.33], ["Cu", 7.11, -5.33, -5.34], ["Cu", 8.86, -3.54, -5.35], ["Cu", 10.63, -1.77, -5.34], ["Cu", 12.42, 0.01, -5.33], ["Cu", 7.1, -7.12, -3.56], ["Cu", 8.87, -5.34, -3.57], ["Cu", 10.64, -3.55, -3.56], ["Cu", 12.43, -1.76, -3.55], ["Cu", 5.32, -10.66, -1.78], ["Cu", 7.09, -8.89, -1.78], ["Cu", 8.88, -7.12, -1.78], ["Cu", 10.65, -5.33, -1.78], ["Cu", 12.42, -3.55, -1.78], ["Cu", 14.2, -1.75, -1.78], ["Cu", 7.1, -10.67, 0.0], ["Cu", 8.89, -8.9, 0.0], ["Cu", 10.65, -7.11, 0.0], ["Cu", 12.43, -5.34, 0.0], ["Cu", 14.2, -3.55, -0.01], ["Cu", 7.1, -12.45, 1.78], ["Cu", 8.89, -10.68, 1.78], ["Cu", 10.66, -8.9, 1.77], ["Cu", 12.43, -7.11, 1.77], ["Cu", 14.2, -5.34, 1.77], ["Cu", 15.97, -3.55, 1.78], ["Cu", 12.42, -8.9, 3.55], ["Cu", 14.19, -7.11, 3.56], ["Cu", 15.97, -5.33, 3.56], ["Cu", 3.55, -5.33, -5.33], ["Cu", 5.34, -3.55, -5.35], ["Cu", 7.1, -1.78, -5.34], ["Cu", 3.55, -7.11, -3.56], ["Cu", 5.33, -5.33, -3.56], ["Cu", 7.1, -3.55, -3.55], ["Cu", 8.86, -1.77, -3.55], ["Cu", 10.64, 0.01, -3.55], ["Cu", 12.43, 1.77, -3.55], ["Cu", 5.33, -7.12, -1.79], ["Cu", 7.1, -5.34, -1.78], ["Cu", 8.87, -3.55, -1.78], ["Cu", 10.65, -1.77, -1.78], ["Cu", 12.44, 0.01, -1.78], ["Cu", 5.32, -8.89, 0.0], ["Cu", 7.1, -7.12, 0.0], ["Cu", 8.87, -5.33, 0.0], ["Cu", 10.65, -3.55, 0.0], ["Cu", 12.43, -1.76, 0.0], ["Cu", 5.32, -10.67, 1.78], ["Cu", 7.1, -8.89, 1.78], ["Cu", 8.88, -7.11, 1.78], ["Cu", 10.65, -5.33, 1.78], ["Cu", 12.43, -3.55, 1.78], ["Cu", 14.2, -1.77, 1.77], ["Cu", 7.1, -10.67, 3.56], ["Cu", 8.88, -8.89, 3.56], ["Cu", 10.65, -7.11, 3.56], ["Cu", 12.42, -5.33, 3.56], ["Cu", 14.2, -3.55, 3.56], ["Cu", 12.42, -7.11, 5.34], ["Cu", 14.2, -5.33, 5.34], ["Cu", 15.98, -3.55, 5.34], ["Cu", 14.2, 1.77, -5.33], ["Cu", 3.55, -3.56, -3.56], ["Cu", 5.33, -1.78, -3.55], ["Cu", 7.1, -0.01, -3.55], ["Cu", 3.54, -5.33, -1.78], ["Cu", 5.33, -3.55, -1.78], ["Cu", 8.86, 0.0, -1.77], ["Cu", 10.64, 1.78, -1.77], ["Cu", 12.43, 3.56, -1.77], ["Cu", 3.54, -7.1, 0.0], ["Cu", 5.33, -5.34, 0.0], ["Cu", 7.1, -3.55, -0.01], ["Cu", 8.86, -1.78, -0.01], ["Cu", 10.65, 0.0, 0.0], ["Cu", 12.43, 1.78, 0.0], ["Cu", 5.33, -7.11, 1.78], ["Cu", 7.1, -5.32, 1.79], ["Cu", 8.87, -3.56, 1.78], ["Cu", 10.65, -1.78, 1.78], ["Cu", 12.43, 0.0, 1.77], ["Cu", 5.32, -8.89, 3.56], ["Cu", 7.1, -7.11, 3.56], ["Cu", 8.87, -5.32, 3.56], ["Cu", 10.64, -3.55, 3.56], ["Cu", 12.42, -1.78, 3.56], ["Cu", 14.2, 0.0, 3.57], ["Cu", 5.33, -10.67, 5.34], ["Cu", 7.1, -8.89, 5.34], ["Cu", 8.88, -7.11, 5.34], ["Cu", 10.64, -5.32, 5.34], ["Cu", 12.42, -3.55, 5.34], ["Cu", 14.2, -1.78, 5.34], ["Cu", 10.65, -7.11, 7.12], ["Cu", 12.42, -5.32, 7.13], ["Cu", 14.19, -3.56, 7.13], ["Cu", 1.78, -3.57, -1.78], ["Cu", 3.55, -1.78, -1.78], ["Cu", 5.33, -0.01, -1.78], ["Cu", 3.55, -3.56, 0.0], ["Cu", 5.33, -1.78, 0.0], ["Cu", 7.1, -0.01, 0.0], ["Cu", 8.87, 1.78, 0.0], ["Cu", 10.64, 3.57, 0.01], ["Cu", 3.55, -5.33, 1.77], ["Cu", 5.33, -3.56, 1.79], ["Cu", 7.1, -1.79, 1.79], ["Cu", 8.87, 0.0, 1.78], ["Cu", 10.65, 1.78, 1.78], ["Cu", 3.55, -7.11, 3.56], ["Cu", 5.33, -5.32, 3.56], ["Cu", 8.87, -1.79, 3.56], ["Cu", 10.65, 0.0, 3.56], ["Cu", 5.33, -7.11, 5.34], ["Cu", 7.11, -5.32, 5.33], ["Cu", 10.64, -1.79, 5.34], ["Cu", 5.33, -8.89, 7.12], ["Cu", 7.11, -7.11, 7.12], ["Cu", 8.88, -5.32, 7.11], ["Cu", 1.78, -1.78, 0.0], ["Cu", 3.56, 0.0, 0.01], ["Cu", 5.33, 1.79, 0.0], ["Cu", 1.78, -3.56, 1.77], ["Cu", 3.56, -1.78, 1.78], ["Cu", 5.33, 0.0, 1.78], ["Cu", 3.55, -3.56, 3.56], ["Cu", 3.55, -5.33, 5.34], ["Cu", 3.55, -7.11, 7.12], ["Cu", 3.55, -7.11, -10.66]]}, "run_times": ["relaxations with the learned potential PET-MAD, and not DFT, 4 runs (208 atoms): 19 to 42 s each on 4 vCPUs (AMD EPYC, Intel Xeon).", "PBEsol test for moments, in VASP, 3 runs (208 atoms): 3,524 to 3,952 s each on 32 vCPUs (AMD EPYC).", "PBEsol relaxation, in VASP, 4 runs (208 atoms): 903 to 1,792 s each on 32 vCPUs (AMD EPYC, Intel Xeon).", "r²SCAN single point with optical matrix elements, in VASP, 6 runs (208 atoms): 2,275 to 6,645 s each on 32 vCPUs (AMD EPYC, Intel Xeon).", "PBEsol single point with optical matrix elements, in VASP, 6 runs (208 atoms): 2,152 to 5,902 s each on 32 vCPUs (AMD EPYC, Intel Xeon).", "LDA single point with optical matrix elements, in VASP, 6 runs (208 atoms): 2,284 to 6,196 s each on 32 vCPUs (AMD EPYC, Intel Xeon)."]}